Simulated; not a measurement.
{"formula": "Mg", "space_group": "Im-3m", "property": "surface energy and work function", "of": {"face": "(2 1 1)", "termination": "Mg, with Mg at 1.45 Å beneath it as cut"}, "method": {"name": "r²SCAN on a slab", "program": "dft"}, "notes": ["The cut breaks 51.6 Mg–Mg (3.08 to 3.56 Å) bonds per nm², for the two new faces together.", "The slab is bare and stoichiometric. A learned potential (PET-OMat) chose its cut and starting positions, from which r²SCAN relaxed it.", "The remaining notes are on the crystal's structure and ground state.", "A real form can lie above another if it is made at high pressure or temperature. DFT can also misrank two forms, as r²SCAN puts rutile above anatase, and hcp Co above bcc."], "caution": "Some of these results are doubtful; see the notes after them.", "structure": {"cell": {"a": 3.558}, "sites": [["Mg", "2a", 0, 0, 0]], "relaxed_in": "r²SCAN", "starting_structure": "a calculated one from the Materials Project", "slab": {"atoms": 11, "thickness_A": 16.0, "surface_cell": {"a": 3.08, "b": 5.03, "gamma": 90.0}}}, "values": {"surface_energy_J_per_m2": null, "work_function_eV": null}, "ground_state": {"method": "r²SCAN", "program": "dft", "energy_above_hull_meV_per_atom": 29, "magnetic_order": "none"}, "notes_on_the_results": {"notes": ["More than 3.5 Å below the face, neighbouring atoms move 0.7 Å against each other as the slab relaxes, so it may no longer be a piece of this crystal. So its figures are unreliable, and none is given as a value.", "The remaining notes are on the crystal's structure and ground state.", "The crystal lies 29 meV per atom above another structure of this formula, a measured one (COD 9012001) in space group P6_3/mmc."], "on_the_method": {"known_error": "None applies, since it gives no value."}}, "run_times": {"this_property": ["The learned potential PET-OMat, first guess at the structure, which DFT may not use (1 atom): 11 s on 4 vCPUs (AMD EPYC).", "The learned potential PET-OMat, screening and relaxations of candidate slabs, 3 runs (at most 112 atoms): from 26 s (1 face) to 71 s (7 faces) on 16 vCPUs (AMD EPYC), summing to 2.3 min.", "r²SCAN relaxation in a fixed cell (6 atoms, 144 k-points, cell with vacuum, 4 steps): 11 s on 4 vCPUs (AMD EPYC).", "r²SCAN relaxation in a fixed cell, 4 runs (cell with vacuum): from 7 s (9 atoms, 121 k-points, 3 steps) to 27 s (22 atoms, 48 k-points, 5 steps) on 16 vCPUs (AMD EPYC), summing to 65 s.", "r²SCAN single point, 7 runs: from 10 s (1 atom, 8,424 k-points) to 25 s (2 atoms, 4,736 k-points) on 4 vCPUs (AMD EPYC), summing to 2.0 min.", "r²SCAN single point, 3 runs (cell with vacuum): from 10 s (11 atoms, 198 k-points) to 25 s (22 atoms, 108 k-points) on 16 vCPUs (AMD EPYC), summing to 54 s.", "Together these used 78 vCPU-minutes.", "These runs were for 5 cuts of its faces together."]}}